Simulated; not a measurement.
{"formula": "LaPt4Au", "space_group": "F-43m", "property": "Bader charges", "method": {"name": "r²SCAN, with Bader's analysis of the density", "program": "our DFT code", "known_error": "In our tests on over 100 crystals, our DFT code's and VASP's mean charges of an element differed by 0.01 e in the median, and by about 0.3 e at most, in perchlorates, where our DFT code's match a calculation with all the electrons."}, "notes": ["A Bader charge is not an oxidation state: in a salt it's usually smaller, and in an alloy it also counts how the atoms share the space.", "Our own script averages the atoms' charges, and gives any maximum of the density on a bond between two like atoms of a non-metal or metalloid to those atoms.", "Electrons between the atoms, as in an electride, count as an atom's unless the density has a maximum there.", "The values leave out spin–orbit coupling."], "values": {"mean_charges_e": {"La": 1.72, "Pt": -0.38, "Au": -0.22}, "mean_basin_volumes_Å3": {"La": 18.2, "Pt": 18.1, "Au": 20.6}}, "structure": {"cell": {"a": 7.634}, "sites": [["La", "4a", 0, 0, 0], ["Pt", "16e", 0.6243, 0.6243, 0.6243], ["Au", "4c", 0.25, 0.25, 0.25]], "relaxed_in": "r²SCAN", "starting_structure": "a calculated one from the Alexandria database"}, "ground_state": {"method": "r²SCAN", "program": "our DFT code", "energy_above_hull_meV_per_atom": 7, "magnetic_order": "none"}, "run_times": {"this_property": ["Our DFT code, r²SCAN single point with Bader charges (6 atoms, 9×9×9 k-mesh): 14 s on 4 vCPUs (AMD EPYC)."]}}